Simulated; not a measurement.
{"title": "The residual resistivity of TaC (rock salt) with B on sites of C, 12.0 for each 100 of all its sites, which is 24% of its C sites", "composition, at.%": {"Ta": 50.0, "C": 38.0, "B": 12.0}, "the perfect crystal": "TaC (rock salt), Fm-3m (225)", "series": ["The residual resistivity of TaC (rock salt) with B on sites of C", "The residual resistivity of TaC (rock salt) with defects, about 12 for each 100 of all the crystal's sites", "The residual resistivity of carbides with B on sites of C, about 12 for each 100 of all the crystal's sites"], "method": "The Kubo–Greenwood formula, summed by our own script on the levels and velocities of plane-wave PAW DFT in VASP 6.6.1, in r²SCAN, PBEsol and LDA, all on structures that PBEsol relaxed at 520 eV on 2×2×2 k-points. Each method has one self-consistent run on each cell, on 8 other inequivalent k-points, at 400 eV, with a Gaussian smearing of 0.1 eV and the PBE PAW datasets B, C and Ta. The runs have no spin, and no moments were tried. A periodic cell conducts perfectly by itself, so each one's conductivity, as a mean over directions, was summed with an added scattering rate η of 0.1 to 0.5 eV (a Lorentzian's half width), and fitted to 1/(ρ + aη) + cη. The result is the cells' mean ρ, and the extrapolation is our own. The atoms are at rest, so it leaves out phonons, as well as grain boundaries, surfaces, spin–orbit coupling and localisation beyond the cell.", "structures found by": "Three supercells of different shapes each had 104 Ta and 104 C sites. In each, 25 random C atoms were replaced by B. Each cell was shaken and relaxed on the learned potential PET-MAD, and PBEsol then relaxed its atoms and its cell. The disorder is frozen in, and wasn't annealed. We didn't calculate whether the crystal would hold so much, or would hold it in this form, so a real film may instead have other defects, clusters or a second phase.", "our tests": "We compared about 680 of our results with about 3 defects for each 100 sites, in PBEsol, with the dilute limit by another method and program, which they needn't match exactly. In hosts with ample carriers, about 530 defects with no spin gave a median of 0.99 times that limit, with four fifths between 0.78 and 1.22 times, and all between 0.3 and 2.5. Another 70 weak scatterers, whose limit is under 5 µΩ·cm, gave 0.8 to 2.3 times, and 34 that were run with spin 0.2 to 1.9. In semimetals and other hosts with few carriers, 46 gave 0.1 to 3.3 times. That leaves out the cases that we call unresolved and ten whose guests lay in another place, and no larger amount was compared. The functionals share these errors, so their spread is no bound on them.", "lab check": "This method narrowly passed its lab check on crystals. r²SCAN (or PBEsol, for three with moments) was off by a factor of 1.32 on average, where our limit for passing is 1.35, against the measured residual resistivities of 21 crystals with 2 to 26% of vacancies or solutes. It gave 0.6 to 1.3 times the measured value, but 3.5 times for one nitride whose perfect crystal is unstable. It put in the right order all ten pairs that differ only in amount, and whose measured values differ by over 20%. None had interstitials or exchanged atoms, and none was of NiAl, TiN, Ru, Mo, Rh or Ir.", "doubts": ["Some of these results are doubtful; see the notes after them."], "results": {"r²SCAN": {"the residual resistivity, in µΩ·cm": 8.1, "the same from each cell alone, µΩ·cm": [9.4, 7.4, 7.6], "the same from η of 0.2 to 0.6 eV, µΩ·cm": 9.6, "the same for the perfect crystal, which should give zero, µΩ·cm": 0.1, "states at the Fermi level, per eV and atom": 0.27, "the perfect crystal's states there": 0.31}, "PBEsol": {"the residual resistivity, in µΩ·cm": 9.1, "the same from each cell alone, µΩ·cm": [10.4, 8.8, 7.9], "the same from η of 0.2 to 0.6 eV, µΩ·cm": 10.7, "the same for the perfect crystal, which should give zero, µΩ·cm": 0.1, "states at the Fermi level, per eV and atom": 0.29, "the perfect crystal's states there": 0.32}, "LDA": {"the residual resistivity, in µΩ·cm": 9.2, "the same from each cell alone, µΩ·cm": [10.5, 9.0, 8.0], "the same from η of 0.2 to 0.6 eV, µΩ·cm": 10.8, "the same for the perfect crystal, which should give zero, µΩ·cm": 0.1, "states at the Fermi level, per eV and atom": 0.29, "the perfect crystal's states there": 0.32}}, "the methods' range, as % of their mean": 12, "the resistivity over the number of defects for each 100 of all the sites, µΩ·cm": {"r²SCAN": 0.67, "PBEsol": 0.76, "LDA": 0.77}, "each element's rough share of the states at the Fermi level within the atoms' spheres, in r²SCAN, %": {"Ta": 82, "C": 13, "B": 5}, "the relaxed cells, in PBEsol": {"density, g/cm³": 14.3, "the perfect crystal's density, g/cm³": 14.6, "swelling over the perfect crystal with as many sites, % by volume (unsure by 0.5 points or more)": 2.0, "the largest principal strain of any cell against the perfect crystal, at equal volumes, % (unsure by up to 2 points)": 0.1, "rms move of the atoms from their sites, Å": 0.02, "shortest and typical distance from an atom of the first element to the nearest of the second, Å": {"B–B": [3.15, 3.16], "B–C": [3.14, 3.15], "B–Ta": [2.23, 2.24], "C–C": [3.13, 3.14], "C–Ta": [2.21, 2.22], "Ta–Ta": [3.11, 3.13]}}, "the first cell": {"vectors, Å": [[6.71, -8.942, 6.707], [-11.182, -6.707, -0.002], [4.471, -6.708, -11.178]], "atoms, Å": [["B", 8.95, -13.43, -2.24], ["B", 0.01, -17.9, -2.24], ["B", 0.0, -15.65, -4.47], ["B", 6.7, -11.18, -2.25], ["B", -2.24, -15.64, -2.23], ["B", -2.23, -17.89, 0.0], ["B", 2.24, -8.95, -4.47], ["B", 4.47, -6.71, -4.47], ["B", 0.0, -13.41, -2.23], ["B", 4.46, -11.18, 0.0], ["B", 4.47, -13.41, 2.24], ["B", 6.71, -11.17, 2.25], ["B", -2.24, -8.94, -4.47], ["B", 0.0, -8.94, -2.23], ["B", -6.71, -11.17, -2.24], ["B", 2.22, -11.17, 2.23], ["B", -0.01, -4.47, -2.23], ["B", 6.71, -17.88, -4.47], ["B", 8.94, -15.65, -4.47], ["B", -4.46, -6.71, -0.01], ["B", -8.95, -6.71, 0.0], ["B", -4.47, -8.95, 2.23], ["B", -2.24, -15.65, -6.71], ["B", -2.24, -13.41, -8.94], ["B", 0.0, -11.18, -8.94], ["C", -2.24, -17.88, -4.49], ["C", -2.23, -8.94, -8.95], ["C", 6.7, -15.65, -2.23], ["C", 2.24, -11.19, -6.71], ["C", 4.47, -8.95, -6.71], ["C", -4.48, -13.41, -6.69], ["C", 2.24, -13.42, -4.47], ["C", 4.47, -11.19, -4.49], ["C", -4.48, -15.64, -4.48], ["C", 2.26, -15.65, -2.23], ["C", 4.47, -13.42, -2.25], ["C", -4.46, -8.95, -6.71], ["C", 4.47, -15.66, -0.01], ["C", 6.71, -13.43, -0.01], ["C", -2.24, -11.17, -6.71], ["C", 0.0, -8.94, -6.71], ["C", 2.23, -6.72, -6.69], ["C", -6.7, -11.19, -6.72], ["C", -2.24, -13.41, -4.47], ["C", 0.0, -11.18, -4.47], ["C", -4.47, -11.18, -4.48], ["C", 2.23, -11.18, -2.24], ["C", 4.47, -8.95, -2.23], ["C", -4.48, -13.4, -2.23], ["C", 0.01, -15.64, 0.02], ["C", 2.23, -13.42, -0.01], ["C", -4.48, -15.64, 0.0], ["C", -4.48, -6.72, -4.48], ["C", -2.24, -15.64, 2.24], ["C", -0.01, -6.71, -4.47], ["C", 2.24, -4.47, -4.46], ["C", -6.7, -8.93, -4.47], ["C", -2.24, -11.17, -2.23], ["C", 2.23, -6.7, -2.22], ["C", -2.24, -13.4, 0.01], ["C", -0.02, -11.18, 0.01], ["C", 2.24, -8.94, 0.01], ["C", 4.47, -6.7, 0.01], ["C", -4.47, -11.19, -0.01], ["C", -0.02, -13.41, 2.25], ["C", 4.48, -8.93, 2.23], ["C", -4.48, -13.41, 2.23], ["C", -6.71, -6.69, -2.25], ["C", 2.22, -13.41, 4.46], ["C", 4.47, -11.18, 4.48], ["C", -4.48, -15.64, 4.47], ["C", -4.48, -8.94, -2.25], ["C", -2.24, -6.7, -2.23], ["C", -8.95, -8.94, -2.23], ["C", -2.23, -8.94, 0.01], ["C", 0.01, -6.71, 0.01], ["C", 2.24, -4.48, 0.01], ["C", -6.71, -8.94, -0.01], ["C", -2.25, -11.18, 2.23], ["C", 0.01, -8.94, 2.25], ["C", 2.24, -6.7, 2.23], ["C", -6.71, -11.19, 2.23], ["C", -2.24, -13.41, 4.47], ["C", -0.01, -11.18, 4.47], ["C", 2.24, -8.93, 4.47], ["C", 4.48, -6.71, 4.46], ["C", 0.0, -17.9, -6.72], ["C", -6.72, -4.47, -0.01], ["C", 0.0, -20.13, -4.48], ["C", -2.23, -4.49, 0.01], ["C", 0.01, -2.24, 0.01], ["C", -2.21, -6.71, 2.24], ["C", 0.01, -4.48, 2.25], ["C", -4.49, -15.66, -8.94], ["C", 2.25, -15.65, -6.7], ["C", 4.47, -13.42, -6.71], ["C", 6.71, -11.18, -6.72], ["C", 2.23, -17.88, -4.47], ["C", 4.47, -15.65, -4.47], ["C", 6.7, -13.41, -4.48], ["C", 2.24, -8.96, -8.94], ["C", 4.47, -6.73, -8.94], ["C", -4.47, -11.18, -8.94], ["C", 0.01, -13.41, -6.7], ["Ta", 6.71, -13.41, -6.71], ["Ta", 2.24, -20.1, -4.48], ["Ta", 4.46, -17.88, -4.48], ["Ta", 6.69, -15.63, -4.48], ["Ta", 8.94, -13.4, -4.5], ["Ta", 0.03, -13.41, -8.92], ["Ta", 2.25, -11.19, -8.93], ["Ta", 4.47, -8.95, -8.94], ["Ta", -2.24, -17.9, -6.72], ["Ta", 0.02, -15.66, -6.71], ["Ta", 2.24, -13.42, -6.71], ["Ta", 4.47, -11.18, -6.71], ["Ta", -0.01, -17.91, -4.5], ["Ta", 2.25, -15.65, -4.47], ["Ta", 4.47, -13.42, -4.49], ["Ta", 6.71, -11.18, -4.5], ["Ta", 0.02, -20.15, -2.24], ["Ta", 2.25, -17.89, -2.24], ["Ta", 4.48, -15.65, -2.24], ["Ta", 6.7, -13.43, -2.24], ["Ta", -4.48, -13.42, -8.92], ["Ta", -2.25, -11.17, -8.96], ["Ta", 0.01, -8.93, -8.92], ["Ta", 2.23, -6.74, -8.92], ["Ta", -4.49, -15.65, -6.71], ["Ta", -2.23, -13.39, -6.7], ["Ta", 0.01, -11.17, -6.69], ["Ta", 2.23, -8.96, -6.72], ["Ta", 4.47, -6.72, -6.72], ["Ta", -2.26, -15.65, -4.47], ["Ta", 0.01, -13.4, -4.49], ["Ta", 2.23, -11.2, -4.48], ["Ta", 4.49, -8.97, -4.47], ["Ta", -2.24, -17.89, -2.27], ["Ta", 0.03, -15.65, -2.2], ["Ta", 2.25, -13.42, -2.23], ["Ta", 4.44, -11.18, -2.26], ["Ta", 0.02, -17.89, 0.02], ["Ta", 2.24, -15.66, -0.01], ["Ta", 4.47, -13.43, -0.02], ["Ta", 6.71, -11.17, 0.0], ["Ta", -4.47, -11.18, -6.71], ["Ta", -2.23, -8.95, -6.72], ["Ta", 0.0, -6.71, -6.7], ["Ta", 2.24, -4.49, -6.69], ["Ta", -4.46, -13.41, -4.47], ["Ta", -2.23, -11.2, -4.46], ["Ta", 0.01, -8.94, -4.49], ["Ta", 2.22, -6.69, -4.45], ["Ta", -4.49, -15.63, -2.23], ["Ta", -2.26, -13.39, -2.22], ["Ta", 0.0, -11.18, -2.23], ["Ta", 2.25, -8.94, -2.21], ["Ta", 4.46, -6.72, -2.21], ["Ta", -2.24, -15.63, 0.02], ["Ta", 0.0, -13.41, 0.02], ["Ta", 2.21, -11.17, -0.03], ["Ta", 4.47, -8.93, 0.0], ["Ta", -2.21, -17.88, 2.25], ["Ta", 0.0, -15.64, 2.23], ["Ta", 2.21, -13.43, 2.23], ["Ta", 4.47, -11.15, 2.26], ["Ta", -6.71, -11.16, -4.5], ["Ta", -4.49, -8.95, -4.48], ["Ta", -2.24, -6.7, -4.47], ["Ta", 0.02, -4.49, -4.5], ["Ta", -4.46, -11.17, -2.24], ["Ta", -2.26, -8.94, -2.21], ["Ta", 0.0, -6.7, -2.24], ["Ta", 2.24, -4.47, -2.23], ["Ta", -4.47, -13.41, 0.0], ["Ta", -2.24, -11.16, 0.0], ["Ta", 0.0, -8.94, 0.02], ["Ta", 2.24, -6.71, -0.01], ["Ta", -4.47, -15.63, 2.24], ["Ta", -2.24, -13.41, 2.24], ["Ta", -0.03, -11.18, 2.24], ["Ta", 2.23, -8.92, 2.24], ["Ta", 4.47, -6.71, 2.23], ["Ta", -2.24, -15.65, 4.46], ["Ta", -0.01, -13.4, 4.49], ["Ta", 2.23, -11.17, 4.47], ["Ta", 4.46, -8.95, 4.46], ["Ta", -6.71, -8.92, -2.23], ["Ta", -4.47, -6.71, -2.26], ["Ta", -2.27, -4.47, -2.22], ["Ta", 0.0, -2.2, -2.21], ["Ta", -6.71, -11.17, 0.01], ["Ta", -4.48, -8.97, -0.02], ["Ta", -2.21, -6.72, 0.0], ["Ta", 0.0, -4.48, 0.02], ["Ta", -4.48, -11.2, 2.23], ["Ta", -2.22, -8.95, 2.24], ["Ta", 0.01, -6.71, 2.25], ["Ta", 2.25, -4.47, 2.23], ["Ta", -4.47, -13.42, 4.47], ["Ta", -2.24, -11.17, 4.47], ["Ta", 0.01, -8.95, 4.48], ["Ta", -8.94, -8.97, 0.0], ["Ta", -6.71, -6.71, -0.02], ["Ta", -4.48, -4.47, -0.02], ["Ta", -2.22, -2.26, 0.0], ["Ta", 6.7, -8.95, 6.7], ["Ta", -6.74, -8.96, 2.2]]}, "notes_on_the_results": {"doubts": ["Spin–orbit coupling, which these values lack, could matter for so weak a scatterer, as the cells have 5d atoms. We haven't sized it here, but in our other runs it raised some such defects' resistivities in other hosts by half or more."]}, "run_times": ["relaxations with the learned potential PET-MAD, and not DFT, 4 runs (208 atoms): 30 to 41 s each on 4 vCPUs (AMD EPYC).", "PBEsol relaxation, in VASP, 4 runs (208 atoms): 468 to 1,372 s each on 32 vCPUs (AMD EPYC).", "r²SCAN single point with optical matrix elements, in VASP, 6 runs (208 atoms): 1,004 to 1,662 s each on 32 vCPUs (AMD EPYC, Intel Xeon).", "PBEsol single point with optical matrix elements, in VASP, 6 runs (208 atoms): 798 to 1,445 s each on 32 vCPUs (AMD EPYC, Intel Xeon).", "LDA single point with optical matrix elements, in VASP, 6 runs (208 atoms): 655 to 1,736 s each on 32 vCPUs (AMD EPYC)."]}